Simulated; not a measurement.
{"material": "amorphous SiO₂/largely crystalline HfO₂ with an oxide layer of 75% Lu and 25% V", "family": "dipole layers between amorphous silica and largely crystalline hafnia", "design": {"dopant": "Lu", "codopant": "V", "share": 25}, "added_cations_1e14_per_cm2": {"Lu": 5.44, "V": 1.81}, "method": "Learned potentials made this structure. NEP89 quenched the two films, and PET-MAD relaxed them, and then, with every mass set to 25 u, melted the middle of the stack at 5000 K, held it at 3200 K for 4.5 ps, cooled it to 1400 K in 9 ps and then to 100 K, and relaxed it. r²SCAN at 500 eV (PAW, Γ point, dipole correction) then relaxed it for up to 12 steps, towards 0.12 eV/Å. Atoms tagged 0 stayed where the potentials put them, and those tagged 2 moved as one body. The undoped stacks' and crystalline oxides' values were calculated beforehand in the DFT code, with the same PAW files. A threshold shift is the vacuum step of a blank, which is the same stack with a layer of HfO₂, less this stack's.", "check_against_measurements": "This method missed its check: for six elements, differences between mean shifts were 0.32 V off, where 0.25 was allowed and predicting no change gives 0.44. That supports a large change's direction, and not its size. The other quantities are unchecked. No measured shift was compared for Lu. No measured shift was compared for V.", "limits": "There is no silicon channel, gate metal or fixed charge, and the layer was put at the interface by hand. The potentials have no explicit long-range electrostatics. PET-MAD's energies favour large dipoles more than r²SCAN's do, so it probably exaggerates differences between layers. The slab's free faces can set its gap. The melt's height is fixed by an assumed volume for each oxide, which the added thickness mostly repeats.", "note": "This is one small glass. Its step scatters from glass to glass by 0.6 to 1.2 V, depending on the layer, so only the mean of many is a prediction. A state's shares are as the DFT code divides it among the atoms, and another division would give other shares.", "zero_of_the_shifts": "The blank only adds HfO₂ to HfO₂, which should shift nothing, yet its vacuum step lies 0.26 ± 0.05 V from that of the stack with no layer, for an unknown cause. So the zero of these shifts is unsure by about that much, and those from the blank were mostly more negative than the measured ones. This layer's mean shift is negative from the blank and positive from the stack with no layer, so the calculation doesn't show which way it moves a threshold.", "threshold_shift_of_all_cells_V": {"mean": -0.107, "standard_error": 0.081, "cells": 127, "mean_from_the_stack_with_no_layer": 0.166}, "r2SCAN": {"vacuum_step_hafnia_less_silica_eV": -1.789, "slab_gap_eV": 2.077, "highest_filled_state_shares": {"O": 0.91, "Si": 0.03, "Hf": 0.01, "Lu": 0.05, "V": 0.0}, "lowest_empty_state_shares": {"O": 0.29, "Si": 0.02, "Hf": 0.0, "Lu": 0.01, "V": 0.69}, "threshold_shift_V": -0.069, "largest_force_left_eV_per_angstrom": 0.068, "dopants": {"Lu": {"effective_coordination_number": 5.64, "oxygen_bond_angstrom": 2.226, "share_of_its_oxygens_on_Si": 0.46, "share_of_its_oxygens_on_Hf": 0.46}, "V": {"effective_coordination_number": 3.93, "oxygen_bond_angstrom": 1.711, "share_of_its_oxygens_on_Si": 0.5, "share_of_its_oxygens_on_Hf": 0.0}}, "Si_O_Si_bridges": 40, "oxygens_on_one_Si": 16, "O_O_bonds": 0}, "structure_from_the_learned_potentials": {"cell_angstrom": [10.5, 10.5, 30.0], "elements": "O O Si O Si O O O O O Si Si O O O O O O O Si O O Si O O O O O Si O O O O Si O Si O Si O O Si O O O Si O O O Si O Si Si Si Si Si O O O O O O O O O Si Si Si Si O Si O Si Hf O O O Hf Hf O O O O O O Hf Hf O O O O O O O O O O O O O O O Hf Hf O O Hf Hf O O Hf Hf O O O Hf O O Hf Hf Hf O Hf O O O O O Hf O O Hf Hf O Hf O O O O Hf Hf O O Hf Hf O O Lu O Lu O O Lu O Lu O Lu O Lu O O O O V V O O", "tags": "0001001101111000001110110011010100000101011001001011111111001111100000001122122121212221211112212222221121111222212211221121211222112111121211121111111111111111111111", "positions_angstrom": [[3.497, 2.172, 6.576], [4.709, 10.22, 8.902], [0.591, 2.062, 8.937], [7.56, 2.651, 9.705], [2.102, 1.363, 6.586], [1.678, 7.81, 5.478], [0.829, 2.098, 10.517], [2.888, 3.281, 11.673], [9.574, 1.588, 8.594], [8.37, 0.452, 10.853], [6.825, 4.046, 10.077], [7.807, 6.41, 11.804], [5.454, 3.759, 10.89], [1.025, 2.388, 5.92], [9.637, 4.157, 6.668], [4.038, 8.484, 6.13], [7.383, 0.137, 8.545], [5.687, 0.768, 6.736], [4.673, 8.104, 11.232], [4.13, 4.364, 11.591], [10.433, 6.33, 10.747], [10.448, 8.305, 9.211], [4.651, 1.007, 9.888], [7.753, 4.973, 11.034], [1.365, 6.654, 7.858], [8.922, 6.267, 8.289], [8.144, 7.448, 10.543], [2.323, 7.803, 10.123], [2.509, 8.99, 6.236], [6.577, 6.725, 12.783], [2.26, 10.498, 5.71], [3.223, 0.953, 10.611], [4.19, 7.248, 8.506], [8.236, 1.189, 9.413], [9.948, 6.637, 5.943], [6.011, 10.142, 7.877], [7.526, 5.428, 6.249], [3.861, 7.24, 10.168], [5.747, 3.474, 6.65], [6.716, 10.03, 12.87], [4.978, 2.168, 7.19], [9.069, 6.691, 12.88], [1.138, 6.212, 13.26], [4.911, 2.234, 8.833], [9.001, 5.64, 6.797], [2.832, 1.349, 15.638], [5.216, 6.1, 6.61], [1.629, 1.094, 8.134], [2.162, 1.867, 11.398], [0.963, 3.523, 8.297], [2.962, 10.258, 15.658], [9.447, 7.072, 9.619], [7.126, 0.724, 11.88], [4.415, 5.118, 14.632], [0.102, 6.883, 12.279], [3.746, 5.684, 10.742], [4.524, 4.524, 13.149], [3.165, 4.387, 15.469], [6.573, 4.87, 8.703], [2.074, 9.091, 7.788], [7.791, 1.848, 12.878], [5.787, 1.04, 11.03], [2.012, 9.483, 14.493], [9.907, 10.292, 14.082], [7.947, 2.968, 14.094], [6.244, 4.941, 7.096], [4.938, 7.596, 7.138], [1.471, 7.997, 8.784], [6.199, 8.6, 7.41], [1.042, 6.544, 6.259], [1.518, 5.007, 5.975], [0.704, 3.779, 6.695], [10.002, 9.008, 20.248], [4.356, 2.715, 20.489], [6.297, 6.446, 22.707], [9.797, 3.923, 22.517], [6.523, 3.478, 16.814], [8.046, 5.331, 22.999], [8.042, 9.21, 24.453], [7.308, 7.18, 17.082], [6.296, 3.922, 22.515], [6.641, 2.053, 19.649], [2.796, 6.446, 22.709], [9.442, 1.997, 19.723], [4.546, 5.332, 22.999], [1.045, 0.084, 22.985], [8.049, 6.771, 24.519], [0.783, 2.428, 17.419], [9.795, 1.203, 22.699], [2.83, 1.377, 18.621], [1.555, 8.157, 19.368], [6.846, 2.277, 15.135], [4.532, 5.174, 20.866], [4.544, 9.211, 24.457], [4.546, 6.77, 24.522], [6.761, 7.304, 19.794], [6.293, 9.174, 22.504], [4.544, 3.957, 24.468], [9.796, 6.449, 22.697], [4.544, 1.515, 24.514], [9.796, 9.177, 22.502], [6.297, 7.921, 24.09], [9.774, 3.611, 16.637], [6.198, 10.211, 18.732], [2.796, 9.172, 22.503], [7.912, 6.134, 18.606], [8.055, 0.8, 18.598], [8.082, 9.918, 20.614], [0.475, 8.55, 12.346], [1.045, 5.331, 22.998], [9.796, 7.919, 24.084], [1.047, 3.958, 24.47], [1.045, 1.515, 24.516], [8.186, 2.449, 17.452], [2.796, 7.92, 24.09], [2.795, 1.198, 22.698], [8.031, 4.789, 20.805], [2.814, 2.844, 17.013], [9.796, 2.665, 24.097], [6.296, 2.664, 24.096], [4.297, 8.504, 18.472], [4.748, 1.187, 19.302], [8.044, 3.957, 24.472], [1.233, 2.718, 20.476], [2.794, 3.922, 22.514], [2.197, 9.77, 17.065], [6.871, 8.483, 14.879], [4.544, 0.082, 22.983], [1.041, 6.77, 24.519], [6.295, 1.198, 22.701], [6.226, 9.037, 20.412], [0.848, 1.201, 19.222], [8.045, 1.515, 24.518], [2.822, 4.067, 20.403], [9.895, 10.228, 18.662], [9.666, 4.68, 18.654], [1.028, 5.234, 20.73], [1.044, 9.21, 24.456], [9.887, 3.787, 20.445], [8.046, 0.085, 22.984], [0.466, 5.245, 16.416], [6.424, 4.663, 18.576], [6.13, 3.907, 20.408], [2.796, 2.664, 24.093], [4.662, 10.36, 20.821], [7.69, 10.356, 16.789], [7.492, 6.262, 14.948], [0.902, 10.4, 20.792], [1.906, 6.166, 15.17], [9.58, 7.273, 19.273], [2.322, 7.077, 17.128], [6.091, 8.882, 16.863], [9.388, 2.735, 14.863], [0.867, 6.033, 18.542], [4.825, 2.519, 17.464], [7.81, 0.028, 14.724], [8.135, 4.851, 16.531], [5.306, 8.327, 13.266], [2.542, 4.412, 18.449], [5.734, 4.971, 15.548], [4.424, 9.609, 15.512], [4.02, 6.697, 14.502], [0.814, 9.961, 13.298], [2.661, 8.434, 18.095], [7.75, 4.483, 13.746], [1.551, 0.913, 12.601]]}, "structure_after_r2SCAN": {"cell_angstrom": [10.5, 10.5, 30.0], "elements": "O O Si O Si O O O O O Si Si O O O O O O O Si O O Si O O O O O Si O O O O Si O Si O Si O O Si O O O Si O O O Si O Si Si Si Si Si O O O O O O O O O Si Si Si Si O Si O Si Hf O O O Hf Hf O O O O O O Hf Hf O O O O O O O O O O O O O O O Hf Hf O O Hf Hf O O Hf Hf O O O Hf O O Hf Hf Hf O Hf O O O O O Hf O O Hf Hf O Hf O O O O Hf Hf O O Hf Hf O O Lu O Lu O O Lu O Lu O Lu O Lu O O O O V V O O", "tags": "0001001101111000001110110011010100000101011001001011111111001111100000001122122121212221211112212222221121111222212211221121211222112111121211121111111111111111111111", "positions_angstrom": [[3.497, 2.172, 6.576], [4.709, 10.22, 8.902], [0.591, 2.062, 8.937], [7.572, 2.643, 9.716], [2.102, 1.363, 6.586], [1.678, 7.81, 5.478], [0.834, 2.088, 10.517], [2.893, 3.281, 11.661], [9.574, 1.588, 8.594], [8.382, 0.388, 10.813], [6.841, 4.04, 10.063], [7.829, 6.394, 11.757], [5.467, 3.744, 10.853], [1.025, 2.388, 5.92], [9.637, 4.157, 6.668], [4.038, 8.484, 6.13], [7.383, 0.137, 8.545], [5.687, 0.768, 6.736], [4.683, 8.087, 11.223], [4.151, 4.346, 11.558], [10.435, 6.297, 10.703], [10.448, 8.305, 9.211], [4.657, 1.005, 9.879], [7.794, 4.96, 10.994], [1.365, 6.654, 7.858], [8.922, 6.267, 8.289], [8.152, 7.454, 10.524], [2.325, 7.789, 10.121], [2.509, 8.99, 6.236], [6.6, 6.652, 12.746], [2.26, 10.498, 5.71], [3.237, 0.953, 10.613], [4.19, 7.248, 8.506], [8.236, 1.189, 9.413], [9.948, 6.637, 5.943], [6.011, 10.142, 7.877], [7.526, 5.428, 6.249], [3.862, 7.23, 10.158], [5.747, 3.474, 6.65], [6.732, 9.991, 12.823], [4.978, 2.168, 7.19], [9.098, 6.697, 12.836], [1.163, 6.175, 13.185], [4.911, 2.234, 8.833], [9.001, 5.64, 6.797], [2.98, 1.181, 15.516], [5.216, 6.1, 6.61], [1.629, 1.094, 8.134], [2.171, 1.864, 11.389], [0.963, 3.523, 8.297], [3.099, 10.092, 15.543], [9.452, 7.072, 9.6], [7.139, 0.674, 11.827], [4.529, 5.028, 14.589], [0.128, 6.865, 12.22], [3.752, 5.675, 10.734], [4.602, 4.457, 13.101], [3.294, 4.249, 15.4], [6.573, 4.87, 8.703], [2.074, 9.091, 7.788], [7.859, 1.794, 12.776], [5.796, 1.034, 11.016], [2.12, 9.357, 14.384], [10.03, 10.199, 14.091], [8.056, 2.881, 13.993], [6.244, 4.941, 7.096], [4.938, 7.596, 7.138], [1.471, 7.997, 8.784], [6.199, 8.6, 7.41], [1.042, 6.544, 6.259], [1.518, 5.007, 5.975], [0.704, 3.779, 6.695], [10.066, 8.814, 20.104], [4.486, 2.49, 20.377], [6.394, 6.174, 22.557], [9.894, 3.651, 22.367], [6.632, 3.357, 16.714], [8.144, 5.059, 22.849], [8.14, 8.938, 24.303], [7.507, 7.064, 16.962], [6.394, 3.65, 22.365], [6.748, 1.882, 19.49], [2.894, 6.173, 22.558], [9.566, 1.785, 19.574], [4.643, 5.06, 22.849], [1.142, -0.189, 22.835], [8.147, 6.499, 24.369], [0.902, 2.228, 17.277], [9.893, 0.93, 22.549], [2.954, 1.201, 18.493], [1.766, 7.935, 19.256], [6.942, 2.2, 15.027], [4.626, 4.946, 20.719], [4.641, 8.939, 24.307], [4.644, 6.498, 24.372], [6.956, 7.109, 19.663], [6.391, 8.902, 22.353], [4.642, 3.685, 24.318], [9.894, 6.176, 22.547], [4.641, 1.243, 24.364], [9.894, 8.905, 22.351], [6.394, 7.648, 23.94], [9.893, 3.432, 16.537], [6.316, 10.029, 18.603], [2.894, 8.9, 22.353], [8.081, 5.947, 18.452], [8.162, 0.64, 18.467], [8.177, 9.721, 20.487], [0.521, 8.526, 12.261], [1.142, 5.059, 22.848], [9.894, 7.647, 23.934], [1.144, 3.685, 24.32], [1.143, 1.242, 24.366], [8.294, 2.307, 17.336], [2.894, 7.648, 23.94], [2.892, 0.926, 22.548], [8.15, 4.556, 20.672], [2.944, 2.679, 16.886], [9.893, 2.392, 23.947], [6.393, 2.392, 23.945], [4.501, 8.235, 18.367], [4.86, 0.986, 19.173], [8.142, 3.685, 24.321], [1.338, 2.473, 20.327], [2.892, 3.649, 22.364], [2.411, 9.573, 16.972], [7.014, 8.384, 14.775], [4.642, -0.19, 22.833], [1.138, 6.498, 24.369], [6.393, 0.926, 22.551], [6.322, 8.814, 20.26], [0.962, 0.973, 19.061], [8.143, 1.243, 24.368], [2.933, 3.801, 20.269], [9.987, 10.02, 18.505], [9.808, 4.48, 18.531], [1.147, 4.989, 20.6], [1.142, 8.938, 24.306], [10.011, 3.564, 20.304], [8.143, -0.187, 22.834], [0.592, 5.066, 16.31], [6.551, 4.526, 18.459], [6.242, 3.718, 20.264], [2.893, 2.392, 23.943], [4.761, 10.143, 20.672], [7.795, 10.233, 16.664], [7.643, 6.176, 14.849], [0.994, 10.157, 20.631], [1.994, 6.018, 15.067], [9.759, 7.074, 19.117], [2.484, 6.864, 17.014], [6.231, 8.719, 16.75], [9.485, 2.586, 14.755], [1.033, 5.836, 18.433], [4.941, 2.38, 17.35], [7.914, -0.048, 14.617], [8.27, 4.713, 16.444], [5.342, 8.277, 13.259], [2.65, 4.209, 18.332], [5.866, 4.887, 15.473], [4.56, 9.444, 15.338], [4.095, 6.594, 14.474], [0.903, 9.899, 13.243], [2.857, 8.208, 17.99], [7.907, 4.404, 13.666], [1.591, 0.893, 12.603]]}, "run_times": ["melt and quench of 2 cells with the learned potential PET-MAD, 64 runs (166 atoms): 2,154 to 5,784 s each on 4 vCPUs (AMD EPYC, Intel Xeon).", "r²SCAN relaxation, 128 runs (166 atoms): 105 to 1,331 s each on 16 vCPUs (AMD EPYC, Intel Xeon).", "HSE06 single point, 4 runs (166 atoms): 448 to 877 s each on 16 vCPUs (AMD EPYC, Intel Xeon)."]}